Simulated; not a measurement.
{"formula": "CaMgGeO4", "space_group": "Pnma", "property": "Seebeck coefficient against doping and temperature", "of": {"carriers": "electrons"}, "method": {"name": "Boltzmann equation at a constant relaxation time, on r²SCAN's bands with spin–orbit coupling", "program": "The DFT code and BoltzTraP2 26.3.1", "known_error": "In our only tests with gaps over 1 eV in r²SCAN, on three oxides and TiCoSb, whose gaps reach 2.2 eV, it fell short of all 14 measured coefficients, typically by a third. Our checks add no k-points between the lines that a note describes, so a value can occasionally be off by several times what they show, above all where many bands cross near an edge, as in a supercell."}, "notes": ["Each mass is that of one parabolic band with as many electrons and the same conductivity or Seebeck coefficient.", "The values without an axis are for grains of all orientations side by side.", "While one sign of carrier conducts, the coefficient depends on how the relaxation time changes with energy, and not on its length. The second set of values has scattering in proportion to the density of states, which in doped crystals missed measurements by more, nearly always falling short, and sometimes had the wrong sign.", "The highest power factor is sought among the dopings of 10¹⁷ to 10²¹ per cm³ that give the coefficient the carriers' own sign, and leave the Fermi level within 0.5 eV of the gap.", "Doping only moves the Fermi level in the static crystal's bands, which is crude at 10²¹ per cm³. Phonon drag and polarons are left out, and whether the crystal can be so doped or so heated isn't calculated.", "The remaining notes are on the crystal's structure and ground state.", "The gap in r²SCAN is typically 20 to 30% too narrow, by our tests."], "values": {"net_doping_per_cm3": [1e+18, 1e+19, 1e+20, 1e+21], "seebeck_coefficient_microvolt_per_K": {"300 K": [-387, -198, -61, null], "600 K": [-477, -282, -113, null], "900 K": [-531, -335, -154, null]}, "seebeck_coefficient_with_scattering_by_density_of_states_microvolt_per_K": {"300 K": [-342, -157, -38, null], "600 K": [-429, -236, -76, null], "900 K": [-480, -285, -110, null]}, "seebeck_coefficient_by_axis_microvolt_per_K": {"a": {"300 K": [null, null, -61, null], "600 K": [-477, -282, -113, null], "900 K": [-531, -334, -153, null]}, "b": {"300 K": [-387, -198, -61, null], "600 K": [-478, -283, -114, null], "900 K": [-532, -335, -154, null]}, "c": {"300 K": [-386, -197, -61, null], "600 K": [-477, -282, -113, null], "900 K": [-531, -334, -153, null]}}, "conductivity_over_relaxation_time_1e18_per_ohm_m_s": {"300 K": [0.063, 0.63, 5.9, null], "600 K": [0.061, 0.61, 5.8, null], "900 K": [0.059, 0.59, 5.7, null]}, "conductivity_over_relaxation_time_by_axis_1e18_per_ohm_m_s": {"a": {"300 K": [null, null, 5.6, null], "600 K": [0.058, 0.58, 5.5, null], "900 K": [0.056, 0.56, 5.4, null]}, "b": {"300 K": [0.062, 0.61, 5.8, null], "600 K": [0.06, 0.59, 5.7, null], "900 K": [0.058, 0.58, 5.6, null]}, "c": {"300 K": [0.069, 0.68, 6.4, null], "600 K": [0.066, 0.66, 6.3, null], "900 K": [0.064, 0.64, 6.1, null]}}, "fermi_level_above_the_conduction_band_bottom_eV": {"300 K": [-0.05, 0.02, 0.17, null], "600 K": [-0.16, -0.03, 0.16, null], "900 K": [-0.29, -0.1, 0.13, null]}, "conductivity_mass_in_electron_masses": {"300 K": [0.44, 0.45, 0.47, null], "600 K": [0.46, 0.46, 0.48, null], "900 K": [0.48, 0.48, 0.5, null]}, "seebeck_mass_in_electron_masses": {"300 K": [0.44, 0.44, 0.45, null], "600 K": [0.44, 0.44, 0.45, null], "900 K": [0.45, 0.45, 0.45, null]}, "highest_power_factor_over_relaxation_time_1e10_W_per_m_K2_s": {"300 K": 2.7, "600 K": 7.5, "900 K": 14}, "doping_at_that_power_factor_per_cm3": {"300 K": 3e+19, "600 K": 7e+19, "900 K": 1e+20}, "seebeck_coefficient_at_that_power_factor_microvolt_per_K": {"300 K": -132, "600 K": -134, "900 K": -136}, "gap_of_these_bands_eV": 4.44}, "structure": {"cell": {"a": 11.241, "b": 6.379, "c": 4.993}, "sites": [["Ca", "4c", 0.2255, 0.25, 0.488], ["Mg", "4a", 0, 0, 0], ["Ge", "4c", 0.42, 0.25, 0.9214], ["O", "4c", 0.0577, 0.25, 0.7559], ["O", "4c", 0.4209, 0.25, 0.2693], ["O", "8d", 0.1474, 0.5319, 0.2645]], "relaxed_in": "r²SCAN", "starting_structure": "a calculated one from the Materials Project"}, "ground_state": {"method": "r²SCAN", "program": "dft", "energy_above_hull_meV_per_atom": 0, "magnetic_order": "none"}, "notes_on_the_results": {"notes": ["The bands have a gap of 4.44 eV, against a gap of 4.45 eV without spin–orbit coupling.", "Within 0.3 eV of their bottom, the conduction bands have minima at Γ (one valley).", "The sums count the calculated bands' states within 1.2 eV of the band edges, with BoltzTraP2's limit on the Fermi function's argument (fd._FD_XMAX) set to 60. For the second set, our script finds the mean squared velocity at each energy in bins of 0.005 meV, on up to eight randomly shifted k-meshes.", "BoltzTraP2 interpolated the bands from 240 k-points that symmetry leaves distinct, and misses further points near the edges by about 1 meV. The crystal's lattice planes lie up to 11.2 Å apart, so each k-point near a band edge was put on a line of 12 across the zone, at right angles to those planes. As a check, the sums were repeated with lines of half as many, and with a Fourier series that is smoother from one line to the next, each time with other random shifts. That changes the given tables of Seebeck coefficients and conductivities by 5% or less, with a coefficient's size taken as at least 86 μV/K and at most 500. Any that it changes by over 5%, or doesn't give, is null, as is an axis's coefficient wherever its conductivity is. So is any mass or power factor that rests on one, or itself changes by over 10%, or whose best doping isn't settled.", "A Seebeck coefficient is also null where the Fermi level would lie over 0.5 eV beyond the gap, which wasn't calculated."]}, "run_times": {"this_property": ["r²SCAN+SOC single point with band energies, 3 runs (28 atoms, 24 k-points): from 27 s (bands at 27 k-points) to 58 s (bands at 60 k-points) on 16 vCPUs (AMD EPYC), summing to 2.0 min.", "r²SCAN+SOC single point with band energies (28 atoms, 24 k-points, bands at 153 k-points): 5.8 min on 16 vCPUs (Intel Xeon).", "BoltzTraP2, band interpolation and Boltzmann transport, 3 runs (28 atoms, 26 bands): from 27 s (240 irreducible k-points) to 35 s (166 irreducible k-points) on 4 vCPUs (AMD EPYC), summing to 92 s.", "BoltzTraP2, band interpolation and search for valleys (28 atoms, 26 bands, 93 irreducible k-points): 3 s on 4 vCPUs (AMD EPYC).", "Together these used 2.2 vCPU-hours."]}}